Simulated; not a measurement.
{"formula": "Rb2CoCrSe4", "space_group": "Fddd", "property": "Bader charges", "method": {"name": "r²SCAN+rVV10, with Bader's analysis of the density", "program": "our DFT code", "known_error": "In our tests on over 100 crystals, our DFT code's and VASP's mean charges of an element differed by 0.01 e in the median, and by about 0.3 e at most, in perchlorates, where our DFT code's match a calculation with all the electrons."}, "notes": ["A Bader charge is not an oxidation state: in a salt it's usually smaller, and in an alloy it also counts how the atoms share the space.", "Our own script averages the atoms' charges, and gives any maximum of the density on a bond between two like atoms of a non-metal or metalloid to those atoms.", "The remaining notes are on the crystal's structure and ground state.", "r²SCAN's large moments can open a gap in a chalcogenide or pnictide of Fe, Co or Ni that is really a metal, as FeSe is, though a real gap may also be over twice as wide.", "r²SCAN+rVV10 can choose the wrong magnetic order, or give one to a crystal that really has none."], "structure": {"origin_choice": 2, "cell": {"a": 5.608, "b": 13.537, "c": 24.06}, "sites": [["Rb", "16g", 0.125, 0.125, 0.4448], ["Co", "8a", 0.125, 0.125, 0.125], ["Cr", "8b", 0.125, 0.125, 0.625], ["Se", "32h", 0.119, 0.2797, 0.9312]], "relaxed_in": "r²SCAN+rVV10", "starting_structure": "a calculated one from the Alexandria database"}, "values": {"mean_charges_e": {"Rb": 0.82, "Co": 0.65, "Cr": 1.13, "Se": -0.85}, "mean_basin_volumes_Å3": {"Rb": 28.2, "Co": 13.6, "Cr": 11.6, "Se": 36.7}}, "ground_state": {"method": "r²SCAN+rVV10", "program": "our DFT code", "energy_above_hull_meV_per_atom": 43, "magnetic_order": "antiferromagnetic"}, "run_times": {"this_property": ["Our DFT code, r²SCAN+rVV10 single point with Bader charges (16 atoms, 120 k-points, spin-polarised): 8.8 min on 16 vCPUs (Intel Xeon)."]}}